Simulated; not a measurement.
{"formula": "CoSbSe", "space_group": "P2_13", "property": "effective masses", "method": {"name": "r²SCAN without spin–orbit coupling or phonons, as the bare bands' conductivity masses, averaged over each edge's carriers at 300 K", "program": "The DFT code and BoltzTraP2 26.3.1", "known_error": "We have no test on the edges of a gap that may lie between d levels, whose masses depend strongly on the functional."}, "notes": ["The distance to the next band is the least at one k-point, among the states within 0.1 eV of the edge.", "Spin–orbit coupling on its heavy atoms can change the masses markedly.", "Coordinates of k are in the reciprocal axes of the conventional cell."], "caution": "The crystal's structure or ground state is in some doubt; see the notes after the results.", "values": {"electron_mass_mₑ": 2.2, "electron_density_of_states_mass_mₑ": 4.5, "effective_density_of_conduction_states_at_300_K_per_cm3": 2.4e+20, "conduction_bottom_at": "near k = (0.09, 0, 0.03)", "distance_to_the_next_conduction_band_eV": 0.0, "hole_mass_mₑ": 0.54, "hole_density_of_states_mass_mₑ": 2.8, "effective_density_of_valence_states_at_300_K_per_cm3": 1.2e+20, "valence_top_at": "near k = (0.33, 0.33, 0)", "distance_to_the_next_valence_band_eV": 0.24}, "structure": {"cell": {"a": 6.006}, "sites": [["Co", "4a", 0.2583, 0.2583, 0.2583], ["Sb", "4a", 0.6218, 0.6218, 0.6218], ["Se", "4a", 0.8751, 0.8751, 0.8751]], "relaxed_in": "r²SCAN", "starting_structure": "a calculated one from the Alexandria database"}, "ground_state": {"method": "r²SCAN", "program": "dft", "energy_above_hull_meV_per_atom": 26, "magnetic_order": "none"}, "notes_on_the_results": {"notes": ["The remaining notes are on the crystal's structure and ground state.", "The crystal lies 26 meV per atom above another structure of this formula, one built by analogy with a form of CoSbS, in space group Pmn2_1.", "Without spin–orbit coupling, a narrow gap in r²SCAN of a compound of Sb, Te, Hg or Tl can be too wide as well as too narrow."]}, "run_times": {"this_property": ["r²SCAN single point with band energies, 2 runs (12 atoms, 5×5×5 k-mesh): 21 s (bands at 2 k-points) and 35 s (bands at 22 k-points) on 4 vCPUs (Intel Xeon).", "r²SCAN single point with band energies, 5 runs (12 atoms, 5×5×5 k-mesh): from 16 s (bands at 252 k-points) to 40 s (bands at 127 k-points) on 16 vCPUs, summing to 2.3 min.", "BoltzTraP2, band interpolation and Boltzmann transport (12 atoms, 8 bands, 613 irreducible k-points): 18 s on 4 vCPUs (AMD EPYC).", "Together these used 42 vCPU-minutes."]}}